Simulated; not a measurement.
{"formula": "BaAgInSe3", "space_group": "P2_1/m", "property": "Seebeck coefficient against doping and temperature", "of": {"carriers": "holes"}, "method": {"name": "Boltzmann equation at a constant relaxation time, on HSE06's bands with spin–orbit coupling, as our own script fitted them to its levels and r²SCAN's", "program": "The DFT code and BoltzTraP2 26.3.1", "known_error": "In our tests on 16 doped crystals with gaps under 1 eV in r²SCAN, it missed 66 measured coefficients by 20 μV/K in the median, and nine in ten by under 70. Our checks add no k-points between the lines that a note describes, so a value can occasionally be off by several times what they show, above all where many bands cross near an edge, as in a supercell."}, "notes": ["Each mass is that of one parabolic band with as many holes and the same conductivity or Seebeck coefficient.", "While one sign of carrier conducts, the coefficient depends on how the relaxation time changes with energy, and not on its length. The second set of values has scattering in proportion to the density of states, which in doped crystals missed measurements by more, nearly always falling short, and sometimes had the wrong sign.", "The highest power factor is sought among the dopings of 10¹⁷ to 10²¹ per cm³ that give the coefficient the carriers' own sign, and leave the Fermi level within 0.5 eV of the gap.", "Doping only moves the Fermi level in the static crystal's bands, which is crude at 10²¹ per cm³. Phonon drag and polarons are left out, and whether the crystal can be so doped or so heated isn't calculated.", "The remaining notes are on the crystal's structure and ground state.", "r²SCAN+rVV10 puts Cu's and Ag's filled d levels too high, so such a compound's gap is typically 0.6 to 1.1 eV too narrow, and can close."], "caution": "Some of these results are doubtful; see the notes after them.", "values": {"net_doping_per_cm3": [1e+18, 1e+19, 1e+20, 1e+21], "seebeck_coefficient_microvolt_per_K": {"300 K": [514, 319, 147, 16], "600 K": [606, 408, 216, 39], "900 K": [646, 449, 252, 69]}, "seebeck_coefficient_with_scattering_by_density_of_states_microvolt_per_K": {"300 K": [441, 248, 89, 27], "600 K": [550, 354, 171, 33], "900 K": [586, 409, 217, 44]}, "seebeck_coefficient_by_axis_microvolt_per_K": {"best conducting": {"300 K": [518, 323, 152, 19], "600 K": [612, 414, 222, 37], "900 K": [649, 452, 254, 59]}, "second": {"300 K": [506, 310, 134, -27], "600 K": [579, 381, 186, 43], "900 K": [623, 428, 233, 116]}, "third": {"300 K": [471, 274, 87, null], "600 K": [544, 346, 153, null], "900 K": [626, 444, 262, 254]}}, "conductivity_over_relaxation_time_1e18_per_ohm_m_s": {"300 K": [0.036, 0.35, 3.1, 18], "600 K": [0.028, 0.27, 2.6, 16], "900 K": [0.023, 0.23, 2.2, 15]}, "conductivity_over_relaxation_time_by_axis_1e18_per_ohm_m_s": {"best conducting": {"300 K": [0.086, 0.85, 7.7, 51], "600 K": [0.07, 0.7, 6.6, 46], "900 K": [0.059, 0.59, 5.7, 40]}, "second": {"300 K": [0.015, 0.15, 1.3, 2.9], "600 K": [0.01, 0.1, 0.92, 3.3], "900 K": [0.0076, 0.075, 0.69, 3.9]}, "third": {"300 K": [0.0053, 0.051, 0.35, null], "600 K": [0.0026, 0.026, 0.2, null], "900 K": [0.0018, 0.018, 0.16, 1.2]}}, "undoped_seebeck_coefficient_microvolt_per_K": {"900 K": -495}, "undoped_seebeck_coefficient_with_scattering_by_density_of_states_microvolt_per_K": {"900 K": -725}, "undoped_seebeck_coefficient_by_axis_microvolt_per_K": {"best conducting": {"900 K": -280}, "second": {"900 K": -756}, "third": {"900 K": -666}}, "undoped_conductivity_over_relaxation_time_1e18_per_ohm_m_s": {"900 K": 0.0016}, "undoped_conductivity_over_relaxation_time_by_axis_1e18_per_ohm_m_s": {"best conducting": {"900 K": 0.0024}, "second": {"900 K": 0.0014}, "third": {"900 K": 0.001}}, "undoped_carriers_of_each_sign_per_cm3": {"900 K": 1.3e+16}, "fermi_level_below_the_valence_band_top_eV": {"300 K": [-0.09, -0.03, 0.05, 0.24], "600 K": [-0.24, -0.12, 0.01, 0.24], "900 K": [-0.42, -0.24, -0.05, 0.23]}, "conductivity_mass_in_electron_masses": {"300 K": [0.79, 0.81, 0.91, 1.6], "600 K": [1.0, 1.0, 1.1, 1.7], "900 K": [1.2, 1.2, 1.3, 1.9]}, "seebeck_mass_in_electron_masses": {"300 K": [1.2, 1.2, 1.3, 0.53], "600 K": [1.2, 1.2, 1.2, 0.65], "900 K": [1.1, 1.1, 1.1, 0.79]}, "highest_power_factor_over_relaxation_time_1e10_W_per_m_K2_s": {"300 K": 6.7, "600 K": 13, "900 K": 16}, "doping_at_that_power_factor_per_cm3": {"300 K": 1e+20, "600 K": 2e+20, "900 K": 2e+20}, "seebeck_coefficient_at_that_power_factor_microvolt_per_K": {"300 K": 142, "600 K": 173, "900 K": 182}, "gap_of_these_bands_eV": 1.3}, "structure": {"cell": {"a": 8.337, "b": 4.254, "c": 9.335, "beta": 105.49}, "sites": [["Ag", "2e", 0.0753, 0.25, 0.086], ["Ba", "2e", 0.2097, 0.25, 0.7594], ["In", "2e", 0.6761, 0.25, 0.6462], ["Se", "2e", 0.1059, 0.25, 0.3762], ["Se", "2e", 0.5517, 0.25, 0.3511], ["Se", "2e", 0.7353, 0.25, 0.951]], "relaxed_in": "r²SCAN+rVV10", "starting_structure": "a calculated one from the Open Quantum Materials Database"}, "ground_state": {"method": "r²SCAN+rVV10", "program": "dft", "energy_above_hull_meV_per_atom": 53, "magnetic_order": "none"}, "notes_on_the_results": {"notes": ["The bands are r²SCAN's, corrected by a fit to HSE06's own levels at 36 k-points. Near the edges the fit misses a point that is left out of it by about 7 meV, on average.", "The bands have a gap of 1.30 eV, against a gap of 0.92 eV in r²SCAN with spin–orbit coupling.", "Within 0.3 eV of their top, the valence bands have maxima at Γ (one valley).", "The sums count the calculated bands' states within 1.2 eV of the band edges, with BoltzTraP2's limit on the Fermi function's argument (fd._FD_XMAX) set to 60. For the second set, our script finds the mean squared velocity at each energy in bins of 0.005 meV, on up to eight randomly shifted k-meshes.", "BoltzTraP2 interpolated the bands from 847 k-points that symmetry leaves distinct, and misses further points near the edges by about 1 meV. The crystal's lattice planes lie up to 9.0 Å apart, so each k-point near a band edge was put on a line of 16 across the zone, at right angles to those planes. As a check, the sums were repeated with lines of half as many, and with a Fourier series that is smoother from one line to the next, each time with other random shifts. That changes the given tables of Seebeck coefficients and conductivities by 1% or less, with a coefficient's size taken as at least 86 μV/K and at most 500. The values along an axis are null wherever it conducts under 2% as well as the best, since the fit's errors of a few meV can exceed the bands' own dispersion along it.", "At 900 K and light doping, the undoped crystal's own electrons and holes shrink the second set's values. Those values then hang on the gap.", "The undoped values hang on the gap, and the coefficient above all on the assumption that electrons and holes have the same relaxation time. At 900 K they hold only for a perfect crystal, since a real one's defects can outnumber so few carriers. At 300 and 600 K so few carriers cross the gap that they aren't given.", "The values without an axis are for grains of all orientations side by side. In so low a symmetry the axes are the conductivity's principal ones, which are found anew at each doping and temperature. It can conduct under 5% as well along the third as it does at best, so the coefficient there is of little use, and a few carriers of the other sign can set it."]}, "run_times": {"this_property": ["r²SCAN single point, 2 runs (12 atoms): 11 s (32 k-points) and 23 s (120 k-points) on 4 vCPUs (AMD EPYC).", "r²SCAN single point with band energies (12 atoms, 72 k-points, bands at 141 k-points): 16 s on 16 vCPUs (AMD EPYC).", "r²SCAN single point with band energies (12 atoms, 72 k-points, bands at 5 k-points): 25 s on 4 vCPUs (AMD EPYC).", "r²SCAN+SOC single point with band energies, 6 runs (12 atoms, 60 k-points): from 18 s (bands at 6 k-points) to 97 s (bands at 87 k-points) on 16 vCPUs (Intel Xeon), summing to 4.9 min.", "Gaussian-process model of a hybrid's correction to the bands, 3 runs: 1 s each on 4 vCPUs (AMD EPYC), summing to 3 s.", "HSE06+SOC single point with band energies, 3 runs (12 atoms, 12 k-points, light settings): from 76 s (bands at 9 k-points) to 1.8 min (bands at 12 k-points) on 32 vCPUs (Intel Xeon), summing to 4.6 min.", "r²SCAN+SOC single point with band energies, 8 runs (12 atoms, 60 k-points): from 51 s to 3.7 min (both of those: bands at 80 k-points) on 16 vCPUs (Intel Xeon), summing to 16 min.", "BoltzTraP2, band interpolation and Boltzmann transport, 3 runs (12 atoms, 10 bands): from 17 s to 31 s (both of those: 847 irreducible k-points) on 4 vCPUs (Intel Xeon), summing to 69 s.", "BoltzTraP2, band interpolation and search for valleys (12 atoms, 10 bands, 209 irreducible k-points): 5 s on 4 vCPUs (Intel Xeon).", "Together these used 8.1 vCPU-hours."]}}